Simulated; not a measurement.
{"formula": "LaNb4O6", "space_group": "P4/mmm", "property": "relaxed structure and formation energy", "method": {"name": "r²SCAN", "program": "dft", "known_error": "On oxides and halides in our tests, it missed measured formation enthalpies by 0.07 eV per atom and volumes by 1% on average. Its competing phases and elements may have used any of our builds. Put on one zero, their energies agreed within 0.13 meV per atom in nine of ten, but about one magnetic run in fifty ended in another state."}, "notes": ["The hull is built from a list of measured and predicted phases of these elements, in the same method. Most of those were relaxed by a learned potential and then loosely by DFT, which in a few left the potential's cell as it was.", "In our tests the cohesive energies of 22 transition metals missed by 0.4 eV per atom on average, and a compound carries its elements' errors in proportion.", "The states at the Fermi level are averaged over about 0.1 eV.", "A label such as Nb1 counts that element's sites, in the structure's order.", "The formation energy is relative to double hcp La, bcc Nb and O₂ molecules.", "Our list of phases has no other structure of this formula, so none was compared."], "caution": "Some of these results are doubtful; see the notes after them.", "values": {"formation_energy_eV_per_atom": -2.639, "energy_above_hull_meV_per_atom": 81, "cohesive_energy_eV_per_atom": 6.89, "band_gap_eV": 0.0, "states_at_fermi_level_per_eV_per_atom": 0.38, "unenhanced_sommerfeld_coefficient_mJ_per_K2_per_mol_of_atoms": 0.9, "density_g_per_cm3": 7.2, "volume_Å3_per_atom": 12.71, "magnetic_order": "none", "dimensions_of_bonding": 3, "is_polar": false, "nearest_neighbours_Å": {"Nb–O": 2.04, "La–O": 2.77}, "neighbours": {"La": "12 O (8 at 2.77 and 4 at 2.96 Å) [LaO₁₂ cuboctahedron]", "Nb1": "4 O (2 at 2.10 and 2 at 2.17 Å) and 8 Nb (4 at 2.86 and 4 at 2.96 Å)", "Nb2": "5 O (1 at 2.04 and 4 at 2.11 Å) and 4 Nb at 2.86 Å", "O1": "4 Nb at 2.10 Å", "O2": "2 Nb at 2.04 Å (180° apart) and 4 La at 2.96 Å", "O3": "3 Nb (2 at 2.11 and 1 at 2.17 Å) and 2 La at 2.77 Å"}, "shortest_distances_of_other_pairs_Å": {"La–Nb": 3.6}, "lowest_mixture_of_other_formulas": [{"formula": "LaNb3O6", "space_group": "P-62m", "share_of_atoms": 0.909, "formation_energy_eV_per_atom": -2.992, "structure_is_from": "our own calculations"}, {"formula": "Nb", "share_of_atoms": 0.091}], "energy_above_that_mixture_meV_per_atom": 81}, "structure": {"cell": {"a": 4.191, "c": 7.961}, "sites": [["La", "1a", 0, 0, 0], ["Nb", "2e", 0, 0.5, 0.5], ["Nb", "2h", 0.5, 0.5, 0.2558], ["O", "1b", 0, 0, 0.5], ["O", "1c", 0.5, 0.5, 0], ["O", "4i", 0, 0.5, 0.2278]], "relaxed_in": "r²SCAN", "before_relaxation": {"source": "a calculated one, made by putting other elements into a structure from the Materials Project or the Crystallography Open Database and relaxing it with the learned potential PET-OMat", "space_group": "P4/mmm", "cell": {"a": 4.235, "c": 8}, "sites": [["La", "1a", 0, 0, 0], ["Nb", "2e", 0, 0.5, 0.5], ["Nb", "2h", 0.5, 0.5, 0.2563], ["O", "1b", 0, 0, 0.5], ["O", "1c", 0.5, 0.5, 0], ["O", "4i", 0, 0.5, 0.2256]]}}, "notes_on_the_results": {"notes": ["A learned potential took the relaxation's first steps, and DFT finished it. Its relaxation looked for no distortion of lower symmetry, except any that an order of spins or orbitals brings. A separate calculation of its harmonic phonons, in the same method, gave an imaginary mode. That may mean that the crystal would distort at 0 K, but in a metal or a magnet it can also be only an error of that calculation. These values are for the structure as given.", "Through its 12 O, La shares faces with 4 La and 8 Nb, and corners with 4 La and 8 Nb. Through its 4 O, Nb1 shares corners with 4 La and 10 Nb (Nb–O–Nb 84 to 180°). Through its 5 O, Nb2 shares faces with 4 La, and corners with 9 Nb (Nb–O–Nb 84 to 180°).", "No lower state came from starting with parallel or opposed spins."]}, "run_times": {"relaxation_and_ground_state": ["r²SCAN single point, 16 runs: from 6 s (11 atoms, 128 k-points, light settings) to 22 s (22 atoms, 64 k-points, spin-polarised, light settings) on 4 vCPUs (AMD EPYC), summing to 3.3 min.", "r²SCAN single point, 2 runs (22 atoms, spin-polarised, light settings): 8 s (75 k-points) and 8 s (64 k-points) on 16 vCPUs (AMD EPYC).", "r²SCAN relaxation (11 atoms, 294 k-points, 5 steps): 7 s on 16 vCPUs (AMD EPYC).", "r²SCAN single point with band energies (11 atoms, 300 k-points, bands at 160 k-points): 7 s on 16 vCPUs (AMD EPYC).", "Together these used 21 vCPU-minutes."]}}